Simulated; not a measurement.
{"formula": "Nb2Pd5Pt5", "space_group": "C2/m", "property": "plasma frequency and Fermi velocity", "method": {"name": "r²SCAN", "program": "The DFT code and BoltzTraP2 26.3.1", "known_error": "In our tests on 28 metals, its plasma frequencies missed the measured ones by 13% in the median and were mostly too high, most of all in the magnets Fe and FeSn, at 1.7 and 2.6 times the measured."}, "notes": ["BoltzTraP2 interpolated the bands from 2378 irreducible k-points. The sums over the Fermi surface are at 300 K, without spin–orbit coupling. The plasma frequency is Drude's, unscreened. All electrons are taken to have one mean free path λ, which isn't calculated. Correlations that make electrons heavier are left out."], "values": {"plasma_frequency_eV": 2.72, "rms_fermi_velocity_1e5_m_per_s": 2.97, "resistivity_times_mean_free_path_1e-16_ohm_m2": 21.6, "lowest_plasma_frequency_eV": 2.45, "highest_plasma_frequency_eV": 2.88, "resistivity_times_mean_free_path_along_best_axis_1e-16_ohm_m2": 18.8, "resistivity_times_mean_free_path_along_worst_axis_1e-16_ohm_m2": 26.2}, "structure": {"cell": {"a": 11.769, "b": 3.926, "c": 8.855, "beta": 115.78}, "sites": [["Nb", "4i", 0.0854, 0, 0.7544], ["Pd", "2a", 0, 0, 0], ["Pd", "4i", 0.1651, 0, 0.5017], ["Pd", "4i", 0.2544, 0, 0.2538], ["Pt", "2d", 0, 0.5, 0.5], ["Pt", "4i", 0.3327, 0, 0.9983], ["Pt", "4i", 0.4242, 0, 0.7493]], "relaxed_in": "r²SCAN", "starting_structure": "a calculated one from the Alexandria database"}, "ground_state": {"method": "r²SCAN", "program": "dft", "energy_above_hull_meV_per_atom": 0, "magnetic_order": "none"}, "notes_on_the_results": {"notes": ["The plasma frequency is 2.88 eV along b, 2.80 at 9° from [10−1] and 2.45 at 9° from [101], with a root mean square of 2.72. On their own k-mesh, these sums have 0.49 states per eV and atom at the Fermi level.", "The resistivity times λ is 18.8 × 10⁻¹⁶ Ω m² along b, 21.0 along [10−1] and 26.2 at 17° from [101], with a harmonic mean of 21.6."]}, "run_times": {"this_property": ["r²SCAN single point with band energies, 9 runs (12 atoms, 240 k-points): from 14 s (bands at 124 k-points) to 39 s (bands at 826 k-points) on 16 vCPUs (AMD EPYC), summing to 4.2 min.", "BoltzTraP2, band interpolation and Boltzmann transport, 4 runs (12 atoms, 7 bands): from 3 s (124 irreducible k-points) to 21 s (2,378 irreducible k-points) on 4 vCPUs, summing to 32 s.", "Together these used 69 vCPU-minutes."]}}